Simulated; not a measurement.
{"property": "core-level binding energies and their shifts (XPS)", "surface": "amorphous SiO₂ with 4.1 OH per nm²", "species": "What this step leaves on the surface.", "step": "Later ligand exchange, on amorphous SiO₂ with 4.1 OH per nm²: first MoOCl₄ binds at O–H and loses Cl as HCl; and in this step the grafted group loses Cl as HCl to another O–H", "equation": "O–H* + O–MoOCl₃* → (O)₂MoOCl₂* + HCl", "notation": "A star marks what is bound to the surface. The atoms before a grafted atom count the surface's hydrogens that its ligands have taken, and it may be bonded to more.", "molecules": ["MoOCl₄, tetrachlorooxomolybdenum", "HCl, hydrogen chloride"], "structure_from": "r²SCAN+rVV10 in our DFT code relaxed it, after a search with a learned potential. In that functional the step's energy is +0.70 eV, where a negative one is downhill. That doesn't show that the step occurs, and the product may have lower forms.", "series": ["Core levels after a step on amorphous SiO₂ with 4.1 OH per nm²: first MOCl₄ binds at O–H and loses Cl as HCl; and in this step the grafted group loses Cl as HCl to another O–H, changing the central atom M", "Core levels after a step on amorphous SiO₂ with 4.1 OH per nm²: first a precursor of Mo binds at O–H and loses Cl as HCl; and in this step the grafted group loses Cl as HCl to another O–H, changing the rest of the precursor"], "slab": "The slab was cut from a glass that the learned potential PET-MAD-S 1.6 quenched from the melt, and that r²SCAN+rVV10 relaxed to zero stress. Its lower part is held, and the cut bonds there are capped with H or OH. That potential chose which silanols to condense, and annealed the top, and r²SCAN+rVV10 then chose among several forms. Here its cell has 61 O, 29 Si, 10 H, Mo and 2 Cl in all, on 1.45 nm², which makes 0.69 of the added species per nm². This is one patch of 1.5 nm² of one glass, whose sites differ from each other and from other patches'. It has strained small rings, and hollows about 5 Å deep. The clean face is metastable, as a rearranged form of a slab of 101 atoms lies about 1.6 eV lower in r²SCAN+rVV10.", "definition": "A binding energy is the energy that takes one electron out of that atom's core shell, with the other electrons relaxed and the nuclei held, as in the main line of an X-ray photoelectron spectrum (XPS). It counts from the clean face's vacuum level, with the substrate's own lines held where they are on the clean face, as spectra are aligned in practice. A measured spectrum counts from the sample's Fermi level, and so lies several eV lower, so it's the distances between the lines here, the substrate's included, that compare with one. A shift is this line less the other, so that a positive one is a higher binding energy. Its initial-state part is the change in the depth of the shell's Kohn–Sham level without a hole, and its final-state part is the rest, which is negative where the hole is better screened. Satellites, multiplets and vibrations are left out.", "method": "Plane-wave PAW DFT in VASP 6.6.1, in r²SCAN, HSE06 and PBEsol, all on that one structure, with a cutoff of 450 eV, real-space projectors, Gaussian smearing of 0.05 eV, the Γ point, and the Coulomb kernel cut off across the vacuum. The PAW files are O, Si_GW, H, Mo_sv and Cl_GW. Each energy is the difference of two self-consistent total energies, with and without the hole (ΔSCF). The hole is spherical and has no spin, and the rest of the core is frozen. The runs have no spin. The electron leaves the slab. Our own classical correction turns the thin slab, with a hole in every cell, into a thick solid with one hole. It treats the hole as a charge in a layered dielectric (after Komsa and Pasquarello, Phys. Rev. Lett. 110, 095505, 2013), whose permittivity is the slab's own answer to a field in r²SCAN. With a hole the bands' fillings are held, with few or no empty bands, so VASP's warnings of too few bands and of their order are expected. The energy is minimised until a step gains under 3 meV, or for at most 16 steps (twice, if those still gain over 30), in PBEsol from the ground state's orbitals, and then in each other functional from the last one's. That aims at the state which grows out of the ground state, though where the hole pulls an empty level down, electrons can drift into it. Charges are Bader's, from critic2, and count the hole's own. They're only a rough guide to a shift, since a hole makes its atom's basin swell, and the border between two atoms of one element moves easily. So a species' gain of Bader electrons overstates what the hole draws from the slab, most of all where its atom is bonded to the surface. A bond here is a distance within about 0.4 Å of the sum of two covalent radii.", "scale": "", "known_errors": "Our lab check was on OH, water and small molecules on oxides, half of them on TiO₂. r²SCAN missed 14 measured shifts between two lines of one element in one sample by 0.30 eV on average, or 11% of their mean size (HSE06 by 0.31 eV and PBEsol by 0.29 eV), and by 1.1 at most, and had the right sign in 14 of the 14 of 0.2 eV or more. It missed 4 distances between lines of unlike elements by 0.34 eV on average, or 0.16% (HSE06 by 0.26 eV and PBEsol by 0.53 eV), and by 0.5 at most. That met our own marks. It had no case like this one, with such a species on this sort of substrate, so these values' errors may be larger. A transition metal's own line in a compound is less sure: r²SCAN missed 6 measured shifts of Ti, Cr, Fe and Co between gases by 0.45 eV on average, or 18% (HSE06 by 0.30 eV). The scale of Mo is set in a metallic crystal, and carries over to other materials less well. On such scales r²SCAN's binding energies of gases were off from measurements by -0.1 to +0.1 eV for Sn, -1.2 to -0.3 eV for Ti, -1.1 to -0.3 eV for Cr, +0.3 to +0.4 eV for Fe and +0.2 to +0.9 eV for Co (at most 0.3%), and no other element was tested. A distance between such a line and another element's has that error too, and shifts between like compounds should be surer. On the molecules by which we chose the PAW files, r²SCAN's shifts differed on average from those of all-electron PySCF, whose whole core relaxes, by 0.17 eV for Mo (3%; 4 molecules; 0.04 eV in the final-state part alone), 0.09 eV for Cl (3%; 7 molecules; 0.03 eV in the final-state part alone), 0.03 eV for O (2%; 8 molecules; 0.05 eV in the final-state part alone) and 0.18 eV for Si (7%; 6 molecules; 0.11 eV in the final-state part alone). In tests on a few insulators and semiconductors, a line moved by 0.03 eV on average and 0.16 at most with the holes twice as far apart, at the same coverage (21 holes, in PBEsol); by 0.03 eV on average and 0.10 at most with a thicker slab (9 holes, in PBEsol); by 0.01 eV on average and 0.08 at most with a finer k-mesh (15 holes, in PBEsol); by 0.03 eV on average and 0.13 at most with a cutoff of 600 eV and exact projectors (9 holes, in r²SCAN). Between our thin slabs of one compound, the distance of the substrate's own lines from each other varies by up to about 0.4 eV (0.7 in SrTiO₃). No shift of a surface species from a free molecule was checked against measurements, and such a one also has the error of the face's vacuum level. The lines are for this coverage, and include the field of the species in the other cells. In three PBEsol tests outside metals, a quarter of the coverage moved a line by 0.14 to 0.37 eV, or 14 to 27% of the species' change to the vacuum level. A line also depends on its structure: bonds 0.02 Å shorter moved one molecule's Hf 4f by 0.22 eV.", "substrate": {"about": "Its own lines are of a hole on one atom near the clean slab's middle, which is only 5 Å under its outermost atoms, moved by their initial-state shifts to the mean of that element's atoms there.", "binding_energy_eV": {"Si 2p3/2": {"r²SCAN": 108.86, "HSE06": 108.91, "PBEsol": 108.59}, "O 1s": {"r²SCAN": 538.2, "HSE06": 538.17, "PBEsol": 538.16}}, "standard_deviation_of_those_atoms'_levels_in_r²SCAN_eV": {"Si": 0.18, "O": 0.16}, "electronic_permittivity_in_the_slab's_middle_in_r²SCAN": 2.3, "change_of_the_vacuum_level_from_the_clean_face's_in_r²SCAN_eV": -0.02}, "lines": [{"line": "Mo 3d5/2", "atom": "Mo1", "which_is": "Mo in Cl2MoO, bonded to O and 2 Cl, and to 2 O of the surface", "atoms_like_it_with_itself": 1, "bond_lengths_ang": {"O": [1.66], "Cl": [2.3, 2.37], "surface O": [1.86, 1.87]}, "height_over_the_clean_face's_outermost_heavy_atom_ang": 0.0, "rerun": "So r²SCAN and HSE06 were run again from r²SCAN's own ground state, which stops sooner, with less of that transfer, and those are the values here. Where a transfer is real, the first value may be the better one. PBEsol's correction for the images takes the new dipole too. At first r²SCAN gave 239.33 eV.", "doubt": "Its energy was slow to settle, probably as electrons drifted into a level that the hole pulls down. So every functional's value may include some or all of that transfer, and a measured line may be split, or lie higher. The functionals differ by over 1 eV, which is far more than usual.", "binding_energy_eV": {"r²SCAN": 239.43, "HSE06": 240.26, "PBEsol": 238.8}, "shifts": [{"from": "free MoOCl4's Mo bonded to O and 4 Cl", "eV": {"r²SCAN": -0.65, "HSE06": -0.52, "PBEsol": -0.73}, "initial-state_part_in_r²SCAN_eV": -0.01, "final-state_part_in_r²SCAN_eV": -0.64}], "in_r²SCAN": {"bader_charge_without_and_with_the_hole_e": [2.62, 2.29], "species'_gain_of_bader_electrons_with_the_hole": 0.6, "correction_for_the_hole's_images_already_included_eV": 2.29}}, {"line": "Cl 2p3/2", "atom": "Cl2", "which_is": "Cl in Cl2MoO, bonded to Mo", "atoms_like_it_with_itself": 2, "bond_lengths_ang": {"Mo": [2.37]}, "hydrogen_bonds": ["accepted from O, 2.32 Å from the H"], "height_over_the_clean_face's_outermost_heavy_atom_ang": -0.9, "binding_energy_eV": {"r²SCAN": 205.0, "HSE06": 205.07, "PBEsol": 204.99}, "shifts": [{"from": "free MoOCl4's Cl bonded to Mo", "eV": {"r²SCAN": -0.79, "HSE06": -0.77, "PBEsol": -0.83}, "initial-state_part_in_r²SCAN_eV": -0.36, "final-state_part_in_r²SCAN_eV": -0.43}], "in_r²SCAN": {"bader_charge_without_and_with_the_hole_e": [-0.54, 0.08], "species'_gain_of_bader_electrons_with_the_hole": 0.24, "range_of_the_like_atoms'_initial-state_shifts_from_this_one_eV": [0.0, 0.17], "correction_for_the_hole's_images_already_included_eV": 2.27}}, {"line": "O 1s", "atom": "O3", "which_is": "O in Cl2MoO, bonded to Mo", "atoms_like_it_with_itself": 1, "bond_lengths_ang": {"Mo": [1.66]}, "height_over_the_clean_face's_outermost_heavy_atom_ang": 1.7, "binding_energy_eV": {"r²SCAN": 538.12, "HSE06": 538.3, "PBEsol": 538.09}, "shifts": [{"from": "the substrate's own line", "eV": {"r²SCAN": -0.08, "HSE06": 0.13, "PBEsol": -0.07}, "initial-state_part_in_r²SCAN_eV": 1.53, "final-state_part_in_r²SCAN_eV": -1.61}, {"from": "free MoOCl4's O bonded to Mo", "eV": {"r²SCAN": -1.0, "HSE06": -0.93, "PBEsol": -1.02}, "initial-state_part_in_r²SCAN_eV": -0.4, "final-state_part_in_r²SCAN_eV": -0.6}], "in_r²SCAN": {"bader_charge_without_and_with_the_hole_e": [-0.69, -0.45], "species'_gain_of_bader_electrons_with_the_hole": 0.38, "correction_for_the_hole's_images_already_included_eV": 2.32}}, {"line": "O 1s", "atom": "O4", "which_is": "surface O bonded to Si, and to Mo of the species", "atoms_like_it_with_itself": 2, "bond_lengths_ang": {"Si": [1.63], "species Mo": [1.87]}, "height_over_the_clean_face's_outermost_heavy_atom_ang": -0.5, "binding_energy_eV": {"r²SCAN": 537.77, "HSE06": 537.8, "PBEsol": 537.78}, "shifts": [{"from": "the substrate's own line", "eV": {"r²SCAN": -0.43, "HSE06": -0.37, "PBEsol": -0.38}, "initial-state_part_in_r²SCAN_eV": 0.52, "final-state_part_in_r²SCAN_eV": -0.95}], "in_r²SCAN": {"bader_charge_without_and_with_the_hole_e": [-1.29, -0.8], "range_of_the_like_atoms'_initial-state_shifts_from_this_one_eV": [0.0, 0.12], "correction_for_the_hole's_images_already_included_eV": 2.27}}], "agreement_of_the_functionals": {"shifts_whose_sign_they_agree_on": 4, "shifts_whose_sign_they_disagree_on": 0, "other_shifts_within_0.1_eV_of_zero_in_one_or_more": 1, "their_mean_span": "0.13 eV, or 21% of the shifts' mean size"}, "clean_face's_top_atoms'_binding_energies_in_r²SCAN_eV": ["O bonded to H and Si, 0.0 Å deep: 537.80", "O bonded to H and Si, 0.4 Å deep: 538.92", "O bonded to 2 Si, 2.8 Å deep: 538.15"], "structure": {"about": "In Å, with z along the outward normal. The atoms with lines are numbered, and the rest of the species and the slab's nearest atoms follow.", "cell_ang": [[12.048, 0.0, 0.0], [-0.184, 12.041, 0.0], [0.0, 0.0, 22.0]], "atoms": ["Mo1 0.00 0.00 0.00", "Cl2 -1.18 1.83 -0.94", "O3 -0.13 0.28 1.63", "O4 1.52 0.92 -0.56", "Cl -1.90 -1.17 -0.53", "Si 2.19 2.06 -1.51", "O 0.98 -1.58 -0.13", "H 0.54 3.39 -0.98", "O 1.50 3.48 -1.10", "O 3.74 2.19 -1.17", "O 1.94 1.67 -3.06", "Si 1.27 -2.53 -1.43", "O 0.11 -3.63 -1.43", "O 1.07 -1.54 -2.73", "O -4.13 2.78 -2.54"]}, "run_times": ["the ground state of a slab in VASP, in PBEsol and then r²SCAN and then HSE06, with its answer to a field (103 atoms): 842 s on 16 vCPUs (Intel Xeon).", "a core hole of a slab in VASP, in PBEsol and then r²SCAN and then HSE06, 4 runs (103 atoms): 454 to 920 s each on 16 vCPUs (AMD EPYC).", "a core hole of a slab in VASP, in r²SCAN and then HSE06 (103 atoms): 837 s on 16 vCPUs (AMD EPYC)."]}